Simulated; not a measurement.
{"formula": "Yb5Si3O12S", "space_group": "P6_3/m", "property": "band gap", "method": {"name": "HSE06, without phonons or spin–orbit coupling", "program": "dft", "known_error": "In our tests HSE06 gave no result for about one crystal in 500."}, "notes": ["The remaining notes are on the crystal's structure and ground state.", "r²SCAN binds trivalent Yb too weakly, by about 0.6 eV for each Yb atom beyond its usual error, and divalent YbCl₂ by 0.4, in our tests against measurement. It also puts Yb's filled 4f levels too high, which narrows the gap of a compound of divalent Yb or closes it.", "r²SCAN can give a metal moments that are too large, or that the real one lacks, and can choose the wrong order."], "caution": "The crystal's structure or ground state is in some doubt; see the notes after the results.", "values": {"band_gap_eV": null}, "structure": {"cell": {"a": 9.796, "c": 6.389}, "sites": [["Yb", "4f", "1/3", "2/3", 0.0058], ["Yb", "6h", 0.2619, 0.0364, 0.25], ["Si", "6h", 0.4181, 0.3886, 0.25], ["O", "6h", 0.1543, 0.636, 0.25], ["O", "6h", 0.5299, 0.1415, 0.25], ["O", "12i", 0.0876, 0.358, 0.5481], ["S", "2b", 0, 0, 0]], "relaxed_in": "r²SCAN", "starting_structure": "a measured one from the Crystallography Open Database"}, "ground_state": {"method": "r²SCAN", "program": "dft", "energy_above_hull_meV_per_atom": 0, "band_gap_eV": 0.0, "band_gap_with_spin_orbit_eV": 0.0, "magnetic_order": "ferromagnetic", "kind_of_order_is_decided_in_this_method": false}, "notes_on_the_results": {"notes": ["HSE06 gave no result. The electrons did not reach self-consistency.", "The remaining notes are on the crystal's structure and ground state.", "The magnetic order is undecided, since the lowest states are too close to rank with confidence.", "A distortion to a lower symmetry shifts atoms by up to 0.03 Å, which is averaged out in the structure that is given.", "With an open 4f shell on Yb, the crystal may really have a gap: in our tests r²SCAN left none in NaYbS₂, to which HSE06 gave 2.2 eV."]}, "run_times": {"this_property": ["HSE06 single point with band energies, with its SCF unconverged, 2 runs (42 atoms, 24 k-points, bands at 11 k-points, spin-polarised): 6.7 to 10 min each on 32 vCPUs."]}}